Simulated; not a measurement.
{"formula": "Y6CoBr10", "space_group": "P-1", "property": "dielectric response", "method": {"name": "r²SCAN+rVV10 finite displacements for the vibrations and the Born charges, by forces and Berry phases, and HSE06 perturbation theory for the electronic permittivity, at 0 K, in its magnetic order", "program": "dft", "known_error": "In our tests of this method on magnetic insulators in which HSE06 gave a value, most of them with a U, the electronic permittivity was typically 5% from the measured one (12 crystals, whose mean errors reached 10%), and the static one typically 7% (15, many measured at room temperature, whose mean errors reached 21%)."}, "notes": ["Perturbation theory here doesn't take r²SCAN with spin, so the electronic permittivity is HSE06's, on the same structure.", "The indices and the reflectance, at normal incidence, hold well below the gap and above the vibrations, and the polarisability is by Clausius and Mossotti's relation. A single permittivity is a mean over directions, and the single index and the reflectance follow from the mean electronic permittivity. The principal indices are listed lowest first, and the birefringence is their spread.", "Tensors have x along a and y in the plane of a and b, and a Born tensor is that of the atom at its site's listed position, with a row for each direction of the field. An element's sites are numbered in the structure's order.", "The listed frequencies are harmonic, at Γ and transverse, with each degenerate set given once. Stability away from Γ wasn't calculated.", "The remaining notes are on the crystal's structure and ground state.", "Without a U, the gap in r²SCAN+rVV10 of a compound with moments on an open d shell can be several times too narrow.", "r²SCAN+rVV10 can choose the wrong magnetic order, or give one to a crystal that really has none."], "caution": "Some of these results are doubtful; see the notes after them.", "values": {"static_permittivity": 8.43, "electronic_permittivity": 5.13, "ionic_permittivity": 3.29, "refractive_index": 2.27, "principal_refractive_indices": [2.167, 2.269, 2.358], "birefringence": 0.191, "reflectance_below_the_gap": 0.15, "electronic_polarisability_Å3_per_formula_unit": 70.9, "static_permittivity_tensor": [[9.45, -0.38, -0.3], [-0.38, 7.9, -0.74], [-0.3, -0.74, 7.94]], "electronic_permittivity_tensor": [[5.51, -0.16, -0.03], [-0.16, 4.98, -0.23], [-0.03, -0.23, 4.91]], "born_charges_e": [{"site": "Y1", "mean": 2.52, "tensor": [[2.74, 0.05, -0.02], [-0.08, 3.1, 0.16], [0.06, 0.09, 1.73]]}, {"site": "Y2", "mean": 2.93, "tensor": [[2.88, -0.42, -0.16], [-0.32, 2.59, -0.53], [-0.02, -0.49, 3.32]]}, {"site": "Y3", "mean": 2.56, "tensor": [[3.12, -0.1, -0.15], [0.11, 2.1, 0.04], [-0.15, -0.09, 2.45]]}, {"site": "Co", "mean": -3.59, "tensor": [[-4.09, 0.03, 0.2], [-0.05, -3.19, 0.36], [0.03, 0.39, -3.51]]}, {"site": "Br1", "mean": -1.38, "tensor": [[-0.87, 0.49, 0.29], [0.63, -2.51, -0.02], [0.21, 0.02, -0.76]]}, {"site": "Br2", "mean": -1.17, "tensor": [[-1.67, 0.19, 0.16], [0.05, -0.86, -0.03], [0.13, 0.02, -0.96]]}, {"site": "Br3", "mean": -1.38, "tensor": [[-0.95, -0.18, 0.1], [-0.25, -0.77, 0.67], [0.1, 0.75, -2.42]]}, {"site": "Br4", "mean": -1.06, "tensor": [[-1.0, -0.1, -0.22], [-0.03, -1.36, -0.45], [-0.22, -0.47, -0.83]]}, {"site": "Br5", "mean": -1.23, "tensor": [[-2.21, 0.05, -0.09], [-0.08, -0.7, -0.01], [-0.14, -0.02, -0.77]]}], "infrared_active_frequencies_cm-1": [48, 50, 61, 78, 81, 89, 97, 104, 110, 115, 120, 125, 147, 153, 156, 158, 173, 174, 179, 184, 201, 249, 257, 260], "permittivity_that_each_adds": [0.08, 0.11, 0.16, 0.01, 0.01, 0.04, 0.05, 0.06, 0.05, 0.0, 0.04, 0.06, 0.62, 0.18, 0.54, 0.33, 0.09, 0.02, 0.09, 0.06, 0.06, 0.24, 0.21, 0.17], "other_optical_frequencies_cm-1": [41, 50, 52, 59, 67, 75, 79, 81, 89, 102, 107, 113, 123, 129, 138, 142, 144, 152, 158, 160, 182, 188, 203, 215], "highest_polar_longitudinal_frequency_cm-1": 279}, "structure": {"cell": {"a": 7.206, "b": 8.881, "c": 9.031, "alpha": 108.52, "beta": 97.37, "gamma": 105.78}, "sites": [["Y", "2i", 0.0282, 0.7109, 0.9122], ["Y", "2i", 0.1219, 0.0438, 0.7499], ["Y", "2i", 0.3666, 0.1388, 0.1801], ["Co", "1a", 0, 0, 0], ["Br", "2i", 0.0884, 0.3734, 0.8205], ["Br", "2i", 0.2037, 0.7312, 0.6424], ["Br", "2i", 0.2662, 0.0898, 0.4658], ["Br", "2i", 0.362, 0.4671, 0.278], ["Br", "2i", 0.4496, 0.8148, 0.0886]], "relaxed_in": "r²SCAN+rVV10", "starting_structure": "a calculated one from the Materials Project"}, "ground_state": {"method": "r²SCAN+rVV10", "program": "dft", "energy_above_hull_meV_per_atom": 0, "magnetic_order": "antiferromagnetic", "kind_of_order_is_decided_in_this_method": false}, "notes_on_the_results": {"notes": ["Of the 3.29 that the ions add to the mean permittivity, 0.62 comes from the vibration at 147 cm⁻¹ (kinetic energy 55% Br and 41% Y), 0.54 from that at 156 cm⁻¹ (59% Br and 39% Y) and 0.33 from that at 158 cm⁻¹ (49% Y and 48% Br). The lowest vibration that adds 0.1 or more is at 50 cm⁻¹ (93% Br), and adds 0.11. The polar vibrations' mean frequency, weighted by what each adds and taken over inverse squares, is 124 cm⁻¹. That leaves out those under 50 cm⁻¹, which together add only 0.08.", "The lowest optical vibration's kinetic energy is 99% Br, and the highest one's 83% Co and 15% Y.", "Where the gap without exact exchange is narrow or closed, as it is here, HSE06's electronic permittivity can be far off.", "The structure's symmetry forbids piezoelectricity.", "A comparison in PBEsol, with a U of 3.32 eV on Co, without dispersion forces, on the crystal relaxed again, gave no result. In PBEsol+U the least direct gap is only 0.19 eV, under our limit of 0.3 eV, below which the response to a field may not be converged. That relaxation, and any run in PBEsol with phonons or Berry phases, count in this record's times, but not in its values.", "The remaining notes are on the crystal's structure and ground state.", "The magnetic order is undecided, since the lowest states are too close to rank with confidence. The spins lie 7.2 Å or more apart and hardly couple, so they would be paramagnetic at all but the lowest temperatures.", "The gap depends on the order: in r²SCAN+rVV10 and on the same k-points, another state, with a net moment of 1.0 μB per formula unit, has a gap that is 0.10 eV narrower."]}, "run_times": {"this_property": ["r²SCAN+rVV10 finite-difference Γ-point phonons with their ground state (34 atoms, 48 k-points, spin-polarised): 5.0 h on 16 vCPUs (AMD EPYC).", "r²SCAN+rVV10 single point with Berry-phase polarisation, 52 runs (34 atoms, 4×4×4 k-mesh, spin-polarised): 54 s to 10 min each on 16 vCPUs, summing to 4.4 h.", "HSE06 single point (34 atoms, 12 k-points, spin-polarised): 1.8 min on 16 vCPUs (AMD EPYC).", "HSE06 DFPT permittivity and Born charges with their ground state (34 atoms, 12 k-points, further k-points of its own for the field's response, spin-polarised): 72 min on 32 vCPUs (Intel Xeon).", "PBEsol+U single point, 6 runs (34 atoms, spin-polarised): from 12 s (12 k-points) to 2.0 min (4×4×4 k-mesh) on 16 vCPUs, summing to 4.0 min.", "PBEsol+U search for the lowest filling of the orbitals (34 atoms, 4 k-points, spin-polarised, light settings): 33 s on 4 vCPUs (AMD EPYC).", "PBEsol+U relaxation (34 atoms, 18 k-points, spin-polarised, 6 steps): 42 s on 16 vCPUs (AMD EPYC).", "PBEsol+U single point with band energies, 2 runs (34 atoms, 48 k-points, spin-polarised): 1.9 min (bands at 97 k-points) and 5.8 min (bands at 107 k-points) on 16 vCPUs.", "Together these used 194 vCPU-hours."]}}